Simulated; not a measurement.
{"material": "amorphous LaAlO₃", "defect": "Ge in place of Al", "method": "These results are calculated by density functional theory, in the hybrid HSE06 unless a key names another functional. The film is modelled by 6 periodic cells, with no surface, which were chosen from 8 for a low energy and a wide gap. First the learned potential PET-MAD-S 1.6 quenched them from the melt at about 60 K/ps, with springs to keep hot anions from pairing. r²SCAN then aged each by keeping whichever of over 100 local disturbances lowered it, and r²SCAN+rVV10 relaxed it to zero stress. Plain r²SCAN then relaxed its atoms once more. Each site is a random Al atom of a cell. The film only relaxes about the defect, and isn't melted or annealed with it, so an impurity that was there during growth may be bonded otherwise. Our plane-wave PAW DFT code relaxed each charge at fixed volume and spin, first in r²SCAN (500 eV) from distorted starts and from the neighbouring charges' structures, and then in HSE06 (450 eV) from the best of those, at the k-point (¼, ¼, ¼), with Γ too for the band edges. Spin–orbit coupling and zero-point motion are left out. Charged cells have Kumagai and Oba's correction, and vertical levels that of Gake et al., both in our own code, with the film's dielectric constants from perturbation theory in r²SCAN, at Γ in one to three of its cells.", "known_error": "In our tests, mostly on vacancies, H and main-group guests in oxides and nitrides, a site's thermodynamic level in HSE06 moved by 0.05 eV in VASP at the same structures (root mean square), by 0.2 in a cell four times as large, and by 0.2 with 60% more starts, which moved a mean of six sites by 0.1. Most hardly moved, and a few by 1 eV or more. Those starts moved HSE06's vertical levels by 0.4 eV, and formation energies in both HSE06 and r²SCAN by 0.2, apart from two sites in Si₃N₄. Where we compared them, HSE06's gaps of such cells lay from about 1.5 eV under measured ones (SiO₂ and AlN) to about 1 over (Nb₂O₅), so whether a level near an edge is in a real film's gap isn't settled.", "check_against_measurements": "In HSE06, eleven vertical levels in amorphous oxides were 0.9 eV from measured absorption, photoemission and detrapping energies (root mean square), which misses our bar of 0.6, though an absorption also has the attraction that these leave out. The error in a change was 1.2 eV, against 2.1 for predicting none. HSE06's thermodynamic levels in two silicate glasses failed against redox potentials in melts: under 80% of pairs were in order, and changes were worse than predicting none. A melt compensates each charge and these cells don't, and the errors follow the defect's charge, by about 1 eV for each unit.", "definitions": "A level is the Fermi level at which two relaxed charges are equal in energy, whatever barrier lies between them. A vertical level keeps the atoms of its first charge, and has no attraction between electron and hole. Each method's edges are its own highest filled and lowest empty levels of the same cell with nothing added. They can be tail states, and they and the film's own traps can lie on the miscoordinated atoms that a fast quench leaves. U is the level at which a charge gains an electron less that at which it loses one. It is given only at sites where every carrier is on or beside the defect, and the spin on the Ge changes in both steps with no bond between anions made or broken, so its mean needn't be the difference of the mean levels. A carrier counts as spread if under about half of it lies in a sphere of 15 atoms' volume. So small a cell can't hold a shallow, hydrogen-like state. A state with no unpaired electron is spin-restricted. Each method has its own state of each charge, which is the lowest that it found, except that one with a spread carrier has to be 0.7 eV lower to count, and one with a carrier trapped elsewhere 0.5 eV. Charges that weren't tried can be lower, as the film itself can trap further carriers. A bond is any contact within 0.45 Å of the covalent radii's sum that no third atom bridges at over 80°. Formation energies have the Fermi level at the method's own valence edge, and exchange atoms with Ge and fcc Al. They leave out what the glass itself gained, where undoing the defect shows a gain. If the Ge held all the change, its formal valence would be the charge plus 3. An atom's spin or share is that in its Voronoi cell.", "charges_tried": ["+1", "0", "−1"], "site": "3 of 6", "place_angstrom": [4.22, 6.89, 7.41], "bonds_of_the_Al_that_was_there_in_r2scan": "O at 1.74, O at 1.75, O at 1.77, O at 1.78 Å", "the_host_cells_atoms_by_number_of_bonds_in_r2scan": {"Al": {"4": 19, "5": 2}, "La": {"6": 5, "7": 14, "8": 1, "9": 1}, "O": {"3": 23, "4": 38, "5": 2}}, "structure_before_relaxing_made_from_the_r2scan_host": {"lattice_angstrom": [[11.332, 0.289, -0.009], [0.288, 11.696, -0.043], [-0.014, -0.048, 11.391]], "positions_angstrom": {"Al1": [6.36, 9.76, 7.39], "Al2": [9.14, 10.61, 2.64], "Al3": [6.61, 5.69, 11.42], "Al4": [6.02, 2.15, 4.17], "Al5": [5.39, 3.03, 1.18], "Al6": [9.27, 9.07, 5.25], "Al7": [6.73, 0.78, 8.24], "Al8": [10.69, 9.24, 0.41], "Al9": [2.46, 10.74, 2.76], "Al10": [7.41, 11.11, 5.25], "Al11": [1.83, 2.21, 9.28], "Al12": [9.64, 5.77, 4.71], "Al13": [2.27, 3.76, 0.57], "Al14": [2.52, 9.67, 0.08], "Al15": [8.37, 2.14, 6.21], "Al16": [7.69, 10.4, 10.29], "Al17": [0.33, 8.42, 3.4], "Al18": [1.83, 5.72, 2.81], "Al19": [10.42, 1.6, 8.35], "Al20": [4.08, 7.48, 1.73], "La21": [7.16, 7.53, 2.71], "La22": [0.74, 7.24, 6.71], "La23": [10.28, 5.28, 1.05], "La24": [4.07, 8.84, 4.82], "La25": [1.41, 10.44, 8.62], "La26": [11.18, 1.09, 0.65], "La27": [5.16, 8.24, 10.09], "La28": [1.58, 6.44, 10.12], "La29": [5.7, 11.02, 2.06], "La30": [7.32, 6.85, 6.57], "La31": [8.86, 7.44, 9.9], "La32": [4.57, 4.0, 8.62], "La33": [3.71, 0.55, 6.22], "La34": [1.33, 3.65, 6.16], "La35": [4.19, 0.34, 10.24], "La36": [10.05, 4.83, 7.87], "La37": [11.36, 0.13, 5.2], "La38": [4.44, 5.01, 4.81], "La39": [2.5, 2.06, 3.14], "La40": [8.19, 2.7, 10.36], "La41": [8.75, 2.63, 3.09], "O42": [0.9, 5.41, 8.15], "O43": [11.14, 5.66, 5.6], "O44": [5.4, 5.62, 7.05], "O45": [6.68, 6.4, 9.81], "O46": [0.99, 8.23, 8.74], "O47": [1.59, 5.32, 1.06], "O48": [2.4, 3.65, 10.2], "O49": [7.17, 2.9, 5.22], "O50": [5.68, 11.31, 8.11], "O51": [2.44, 10.52, 6.48], "O52": [1.12, 2.66, 1.25], "O53": [5.78, 10.42, 5.69], "O54": [2.11, 4.34, 3.9], "O55": [7.66, 9.73, 2.36], "O56": [4.38, 2.38, 4.61], "O57": [1.89, 9.23, 3.41], "O58": [7.91, 9.44, 6.34], "O59": [3.21, 10.84, 1.17], "O60": [9.77, 1.91, 5.15], "O61": [5.22, 8.37, 7.45], "O62": [3.37, 9.92, 9.95], "O63": [4.96, 8.77, 2.56], "O64": [3.75, 3.53, 1.46], "O65": [8.91, 7.47, 4.58], "O66": [0.89, 0.22, 2.89], "O67": [9.0, 2.55, 7.82], "O68": [10.5, 9.46, 2.22], "O69": [1.67, 1.52, 5.32], "O70": [3.71, 6.55, 9.04], "O71": [6.22, 3.98, 11.37], "O72": [3.38, 6.54, 3.02], "O73": [3.4, 4.09, 6.66], "O74": [10.83, 7.5, 11.33], "O75": [9.23, 0.47, 2.06], "O76": [9.17, 9.74, -0.37], "O77": [10.13, 1.41, 10.04], "O78": [1.7, 0.75, 10.23], "O79": [11.07, 11.86, 7.42], "O80": [11.04, 9.12, 5.07], "O81": [8.59, 5.1, 5.97], "O82": [5.89, 6.99, 4.61], "O83": [8.08, 6.33, 0.85], "O84": [9.42, 4.93, 10.08], "O85": [7.49, 0.6, 6.64], "O86": [9.46, 3.07, 0.93], "O87": [0.76, 9.86, 11.37], "O88": [0.43, 2.48, 8.23], "O89": [7.25, 9.23, 8.97], "O90": [6.58, 0.5, 3.95], "O91": [6.18, 2.37, 8.69], "O92": [3.1, 7.04, 6.08], "O93": [3.8, 11.29, 3.76], "O94": [7.56, 0.32, 9.71], "O95": [3.06, 8.03, 0.41], "O96": [5.42, 6.73, 0.87], "O97": [9.02, 10.65, 4.44], "O98": [5.25, 1.35, 0.69], "O99": [0.45, 6.73, 3.13], "O100": [9.46, 4.92, 3.2], "O101": [3.29, 1.79, 8.36], "O102": [9.52, 7.13, 7.76], "O103": [6.15, 10.3, -0.23], "O104": [6.32, 3.06, 2.68], "Ge105": [4.22, 6.89, 7.41]}}, "gap_in_hse06_ev": 5.32, "gap_in_r2scan_ev": 4.25, "levels": [{"charges": "+1/0", "above_valence_edge_in_hse06_ev": 4.43, "below_conduction_edge_in_hse06_ev": 0.9, "above_valence_edge_in_r2scan_ev": 3.5}, {"charges": "0/−1", "above_valence_edge_in_hse06_ev": 3.04, "below_conduction_edge_in_hse06_ev": 2.28, "above_valence_edge_in_r2scan_ev": 2.21}, {"charges": "+1/−1", "above_valence_edge_in_hse06_ev": 3.73, "below_conduction_edge_in_hse06_ev": 1.59, "above_valence_edge_in_r2scan_ev": 2.85}], "vertical_levels": [{"from_charge": "0", "to_charge": "+1", "above_valence_edge_in_hse06_ev": 1.99, "below_conduction_edge_in_hse06_ev": 3.34}, {"from_charge": "0", "to_charge": "−1", "above_valence_edge_in_hse06_ev": 5.05, "below_conduction_edge_in_hse06_ev": 0.27}, {"from_charge": "−1", "to_charge": "0", "above_valence_edge_in_hse06_ev": 1.1, "below_conduction_edge_in_hse06_ev": 4.22}], "u_by_charge_in_hse06_ev": {"0": -1.39}, "states_in_hse06": [{"charge": "+1", "unpaired_electrons": 0, "lowest_of_the_charges_tried_at_fermi_levels": "below 3.73 eV", "formation_energy_in_r2scan_ev": 1.94, "correction_included_in_hse06_ev": 0.18, "bonds_of_the_added_Ge": "O at 1.74, O at 1.74, O at 1.76, O at 1.79 Å", "unpaired_electrons_tried_in_either_method": [0], "starts": {"HSE06": 2, "r²SCAN": 9}, "largest_force_ev_per_angstrom": 0.023, "relaxed_positions_of_atoms_that_moved_over_0.15_angstrom": {"La22": [0.6, 7.23, 6.77], "O73": [3.41, 4.24, 6.67]}}, {"charge": "0", "unpaired_electrons": 1, "carriers": "on or beside the defect", "formation_energy_in_r2scan_ev": 5.44, "bonds_of_the_added_Ge": "O at 1.83, O at 1.89, O at 1.90, O at 1.90 Å", "atoms_with_most_spin": [{"atom": "Ge105", "spin": 0.39}, {"atom": "O92", "spin": 0.21, "from_the_added_atom_angstrom": 1.9, "bonds": "Ge at 1.90, La at 2.40, La at 2.53, La at 2.56 Å"}, {"atom": "O70", "spin": 0.2, "from_the_added_atom_angstrom": 1.9, "bonds": "Ge at 1.89, La at 2.42, La at 2.49, La at 2.58 Å"}], "unpaired_electrons_tried_in_either_method": [1], "starts": {"HSE06": 1, "r²SCAN": 15}, "largest_force_ev_per_angstrom": 0.03, "relaxed_positions_of_atoms_that_moved_over_0.15_angstrom": {"O44": [5.23, 5.74, 7.07], "O70": [3.82, 6.35, 9.28], "O92": [3.06, 6.96, 5.81], "Ge105": [3.95, 6.97, 7.5]}}, {"charge": "−1", "unpaired_electrons": 0, "carriers": "on or beside the defect", "lowest_of_the_charges_tried_at_fermi_levels": "above 3.73 eV", "formation_energy_in_r2scan_ev": 7.64, "correction_included_in_hse06_ev": 0.04, "bonds_of_the_added_Ge": "O at 1.84, O at 1.86, O at 1.93, La at 3.02 Å", "other_minima": [{"uncorrected_energy_over_this_in_hse06_ev": 0.08, "unpaired_electrons": 0}], "unpaired_electrons_tried_in_either_method": [0, 2], "starts": {"HSE06": 2, "r²SCAN": 31}, "largest_force_ev_per_angstrom": 0.049, "relaxed_positions_of_atoms_that_moved_over_0.15_angstrom": {"La27": [5.07, 8.07, 10.06], "O44": [5.19, 5.82, 7.18], "O61": [5.2, 8.48, 7.23], "O70": [3.91, 5.93, 10.0], "O92": [3.05, 7.05, 5.82], "Ge105": [3.87, 7.09, 7.47]}}]}